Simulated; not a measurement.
{"property": "core-level binding energies and their shifts (XPS)", "surface": "bare Co(0001)", "species": "EtCOOH (propionic acid), adsorbed whole. 1 of its O is bonded to 2 Co of the surface.", "structure_from": "r²SCAN+rVV10 in our DFT code relaxed it, after a search with a learned potential. It's the lowest structure found in which the adsorbate stays whole, and its reactions, which may lead lower, weren't searched for. In that functional it lies at -0.96 eV from the clean slab and the free adsorbate.", "series": ["Core levels after adsorption of the carboxylic acids, RCOOH, on bare Co(0001), changing the group R", "Core levels after adsorption of ethyl compounds, EtX, on bare Co(0001), changing the head group X", "Core levels after adsorption of EtCOOH on the close-packed faces of bare metals, changing the metal", "Core levels after adsorption of EtCOOH on the metals, nitrides and oxides that meet in selective deposition, changing the surface"], "slab": "The slab was cut from the bulk crystal, with 4 atomic layers. The lowest 2 are held at the bulk's places. Here its cell has 64 Co, 3 C, 2 O and 6 H in all, on 0.84 nm², which makes 1.19 of the added species per nm².", "definition": "A binding energy is the energy that takes one electron out of that atom's core shell, with the other electrons relaxed and the nuclei held, as in the main line of an X-ray photoelectron spectrum (XPS). It counts from the Fermi level. For a shift from a gas, the clean face's work function is added. A shift is this line less the other, so that a positive one is a higher binding energy. Its initial-state part is the change in the depth of the shell's Kohn–Sham level without a hole, and its final-state part is the rest, which is negative where the hole is better screened. Satellites, multiplets and vibrations are left out.", "method": "Plane-wave PAW DFT in VASP 6.6.1, in r²SCAN, RPBE and PBEsol, all on that one structure, with a cutoff of 450 eV, real-space projectors, Gaussian smearing of 0.15 eV, a shifted 3×3 mesh, and the Coulomb kernel cut off across the vacuum. The PAW files are Co, C, O and H. Each energy is the difference of two self-consistent total energies, with and without the hole (ΔSCF). The hole is spherical and has no spin, and the rest of the core is frozen. The runs are spin-polarised, with a free moment. The electron goes to the Fermi level. Our own classical correction, for a charge and its mirror image with the calculated dipole, takes out the repulsion of the hole's periodic images. Charges are Bader's, from critic2, and count the hole's own. They're only a rough guide to a shift, since a hole makes its atom's basin swell, and the border between two atoms of one element moves easily. So a species' gain of Bader electrons overstates what the hole draws from the slab, most of all where its atom is bonded to the surface. A bond here is a distance within about 0.4 Å of the sum of two covalent radii.", "scale": "The calculation gives only differences, so each functional is made to match one measured line of each element, which no shift depends on: O 1s at 539.9 eV in H2O gas (as given by Ozaki et al., 2016); C 1s at 290.84 eV in CH4 gas (as given by Wang and Chong, 2025); Co 2p3/2 at 778.06 eV from the Fermi level in CoTe₂ (as given by Shelke et al., 2025).", "known_errors": "Our lab check was on faces of metals, clean and with atoms or small molecules. r²SCAN missed 19 measured shifts of the substrate's own top atoms by 0.07 eV on average, or 20% of their mean size (RPBE by 0.06 eV and PBEsol by 0.06 eV), and by 0.1 at most, and had the right sign in 15 of the 15 of 0.2 eV or more. It missed 34 binding energies by 0.20 eV on average, or 0.05% (RPBE by 0.26 eV and PBEsol by 0.27 eV), and by 0.7 at most. In a change of those from one species or surface to another it missed by 0.29 eV, or 23% of the changes' mean size. That met our own marks. It had no case like this one, with such a species on this sort of substrate, so these values' errors may be larger. The scale of Co is set in a metallic crystal, and carries over to other materials less well. On such scales r²SCAN's binding energies of gases were off from measurements by -0.1 to +0.1 eV for Sn, -1.2 to -0.3 eV for Ti, -1.1 to -0.3 eV for Cr, +0.3 to +0.4 eV for Fe and +0.2 to +0.9 eV for Co (at most 0.3%), and no other element was tested. A distance between such a line and another element's has that error too, and shifts between like compounds should be surer. On the molecules by which we chose the PAW files, r²SCAN's shifts differed on average from those of all-electron PySCF, whose whole core relaxes, by 0.03 eV for O (2%; 8 molecules; 0.05 eV in the final-state part alone), 0.05 eV for C (1%; 10 molecules; 0.03 eV in the final-state part alone) and 0.04 eV for Co (5%; 2 molecules; 0.17 eV in the final-state part alone). In tests on Al, Cu or Ru, a line moved by 0.02 eV on average and 0.07 at most with the holes twice as far apart, at the same coverage (6 holes, in PBEsol); by 0.01 eV on average and 0.02 at most with a finer k-mesh (6 holes, in PBEsol); by 0.04 eV on average and 0.14 at most with a cutoff of 600 eV and exact projectors (6 holes, in r²SCAN). At the top of a tall species the holes' distance moved one by 0.11 eV. No thicker slab of a metal was tested. No shift of a surface species from a free molecule was checked against measurements, and such a one also has the error of the face's vacuum level. The lines are for this coverage, and include the field of the species in the other cells. In three PBEsol tests outside metals, a quarter of the coverage moved a line by 0.14 to 0.37 eV, or 14 to 27% of the species' change to the vacuum level. A line also depends on its structure: bonds 0.02 Å shorter moved one molecule's Hf 4f by 0.22 eV.", "substrate": {"about": "Its own lines are of a hole in a supercell of 36 atoms of the bulk crystal, at the slab's calculated lattice. The scales' crystals have lattices of their own, so even a pure metal's line can differ a little from the one that sets its scale.", "binding_energy_eV": {"Co 2p3/2": {"r²SCAN": 778.42, "RPBE": 778.29, "PBEsol": 778.35}}, "clean_face's_work_function_eV": {"r²SCAN": 5.01, "RPBE": 4.78, "PBEsol": 5.1}, "work_function_with_the_species_in_r²SCAN_eV": 3.68}, "lines": [{"line": "O 1s", "atom": "O1", "which_is": "O in EtCOOH, bonded to C, and to 2 Co of the surface", "atoms_like_it_with_itself": 1, "bond_lengths_ang": {"C": [1.25], "surface Co": [2.07, 2.2]}, "height_over_the_clean_face's_outermost_heavy_atom_ang": 1.8, "binding_energy_eV": {"r²SCAN": 532.63, "RPBE": 532.57, "PBEsol": 532.74}, "shifts": [{"from": "free EtCOOH's O bonded to C", "eV": {"r²SCAN": -0.41, "RPBE": -0.6, "PBEsol": -0.28}, "initial-state_part_in_r²SCAN_eV": 3.03, "final-state_part_in_r²SCAN_eV": -3.44}], "in_r²SCAN": {"bader_charge_without_and_with_the_hole_e": [-1.25, -0.79], "species'_gain_of_bader_electrons_with_the_hole": 0.75, "correction_for_the_hole's_images_already_included_eV": 0.0}}, {"line": "C 1s", "atom": "C2", "which_is": "C in EtCOOH, bonded to 2 O and C", "atoms_like_it_with_itself": 1, "bond_lengths_ang": {"O": [1.25, 1.31], "C": [1.49]}, "height_over_the_clean_face's_outermost_heavy_atom_ang": 2.9, "binding_energy_eV": {"r²SCAN": 287.4, "RPBE": 287.26, "PBEsol": 287.45}, "shifts": [{"from": "free EtCOOH's C bonded to 2 O and C", "eV": {"r²SCAN": -2.55, "RPBE": -2.63, "PBEsol": -2.32}, "initial-state_part_in_r²SCAN_eV": 2.25, "final-state_part_in_r²SCAN_eV": -4.8}], "in_r²SCAN": {"bader_charge_without_and_with_the_hole_e": [1.53, 0.32], "species'_gain_of_bader_electrons_with_the_hole": 1.03, "moment_without_and_with_the_hole_muB": [-0.02, 0.34], "correction_for_the_hole's_images_already_included_eV": 0.0}}, {"line": "O 1s", "atom": "O3", "which_is": "O in EtCOOH, bonded to H and C", "atoms_like_it_with_itself": 1, "bond_lengths_ang": {"H": [1.0], "C": [1.31]}, "height_over_the_clean_face's_outermost_heavy_atom_ang": 3.1, "binding_energy_eV": {"r²SCAN": 533.58, "RPBE": 533.52, "PBEsol": 533.54}, "shifts": [{"from": "free EtCOOH's O bonded to H and C", "eV": {"r²SCAN": -1.41, "RPBE": -1.58, "PBEsol": -1.37}, "initial-state_part_in_r²SCAN_eV": 1.84, "final-state_part_in_r²SCAN_eV": -3.25}], "in_r²SCAN": {"bader_charge_without_and_with_the_hole_e": [-1.23, -0.8], "species'_gain_of_bader_electrons_with_the_hole": 0.79, "correction_for_the_hole's_images_already_included_eV": -0.02}}, {"line": "C 1s", "atom": "C4", "which_is": "C in EtCOOH, bonded to 3 H and C", "atoms_like_it_with_itself": 1, "bond_lengths_ang": {"H": [1.09, 1.09, 1.09], "C": [1.52]}, "height_over_the_clean_face's_outermost_heavy_atom_ang": 3.7, "doubt": "With a hole in every cell the work function is under 2 eV, so the species probably draws too many electrons. In one such test, putting the holes twice as far apart cut those by 30%, and the line by 0.11 eV.", "binding_energy_eV": {"r²SCAN": 285.39, "RPBE": 285.4, "PBEsol": 285.25}, "shifts": [{"from": "free EtCOOH's C bonded to 3 H and C", "eV": {"r²SCAN": -0.53, "RPBE": -0.7, "PBEsol": -0.59}, "initial-state_part_in_r²SCAN_eV": 1.32, "final-state_part_in_r²SCAN_eV": -1.85}], "in_r²SCAN": {"bader_charge_without_and_with_the_hole_e": [0.03, -1.14], "species'_gain_of_bader_electrons_with_the_hole": 0.43, "correction_for_the_hole's_images_already_included_eV": -0.18}}, {"line": "C 1s", "atom": "C5", "which_is": "C in EtCOOH, bonded to 2 H and 2 C", "atoms_like_it_with_itself": 1, "bond_lengths_ang": {"H": [1.09, 1.1], "C": [1.49, 1.52]}, "height_over_the_clean_face's_outermost_heavy_atom_ang": 4.0, "doubt": "With a hole in every cell the work function is under 2 eV, so the species probably draws too many electrons. In one such test, putting the holes twice as far apart cut those by 30%, and the line by 0.11 eV. The hole draws much of an electron from the slab, although it lies over 4 Å above the surface. That state may be weak in a spectrum, whose main line would then lie higher.", "binding_energy_eV": {"r²SCAN": 286.1, "RPBE": 286.07, "PBEsol": 286.0}, "shifts": [{"from": "free EtCOOH's C bonded to 2 H and 2 C", "eV": {"r²SCAN": -0.31, "RPBE": -0.49, "PBEsol": -0.35}, "initial-state_part_in_r²SCAN_eV": 1.62, "final-state_part_in_r²SCAN_eV": -1.93}], "in_r²SCAN": {"bader_charge_without_and_with_the_hole_e": [0.06, -1.06], "species'_gain_of_bader_electrons_with_the_hole": 0.61, "correction_for_the_hole's_images_already_included_eV": -0.16}}, {"line": "Co 2p3/2", "atom": "Co6", "which_is": "surface Co bonded to 9 Co, and to O of the species", "atoms_like_it_with_itself": 2, "bond_lengths_ang": {"Co": "2.44 to 2.54", "species O": [2.2]}, "height_over_the_clean_face's_outermost_heavy_atom_ang": 0.1, "doubt": "The atom has a moment, so its measured line is split by the hole's spin, and this is only about the mean of those parts.", "binding_energy_eV": {"r²SCAN": 778.25, "RPBE": 778.04, "PBEsol": 778.1}, "shifts": [{"from": "the substrate's own line", "eV": {"r²SCAN": -0.17, "RPBE": -0.25, "PBEsol": -0.25}, "initial-state_part_in_r²SCAN_eV": -0.2, "final-state_part_in_r²SCAN_eV": 0.03}], "in_r²SCAN": {"bader_charge_without_and_with_the_hole_e": [0.12, 0.01], "moment_without_and_with_the_hole_muB": [1.9, 0.55], "correction_for_the_hole's_images_already_included_eV": 0.0}}], "agreement_of_the_functionals": {"shifts_whose_sign_they_agree_on": 6, "shifts_whose_sign_they_disagree_on": 0, "their_mean_span": "0.21 eV, or 24% of the shifts' mean size"}, "clean_face's_top_atoms'_binding_energies_in_r²SCAN_eV": ["Co bonded to 9 Co, 0.0 Å deep: 778.28", "Co bonded to 12 Co, 1.9 Å deep: 778.47"], "structure": {"about": "In Å, with z along the outward normal. The atoms with lines are numbered, and the rest of the species and the slab's nearest atoms follow.", "cell_ang": [[9.853, 0.0, 0.0], [-4.927, 8.533, 0.0], [0.0, 0.0, 21.0]], "atoms": ["O1 0.00 0.00 0.00", "C2 -0.13 -0.56 1.11", "O3 0.37 -1.74 1.33", "C4 -1.33 1.48 1.96", "C5 -0.85 0.07 2.25", "Co6 -0.36 1.37 -1.68", "H -1.83 1.90 2.84", "H -0.50 2.14 1.69", "H -2.04 1.50 1.13", "H -0.17 0.03 3.11", "H -1.68 -0.60 2.50", "H 0.75 -2.10 0.48", "Co 0.91 -0.81 -1.67", "Co -0.36 -0.08 -3.65", "Co 0.86 2.05 -3.69", "Co -1.59 3.47 -1.78", "Co 0.88 3.48 -1.78", "Co -1.58 2.04 -3.69", "Co -2.83 1.34 -1.78", "Co 2.14 1.35 -1.80", "Co -1.64 -0.83 -1.77", "Co -0.36 -2.95 -1.78", "Co 2.10 -2.93 -1.77", "Co -0.36 4.19 -3.70", "Co 2.09 -0.09 -3.69", "Co -2.82 -0.08 -3.71"]}, "run_times": ["the ground state of a slab in VASP, in PBEsol and then RPBE and then r²SCAN (75 atoms): 5,531 s on 16 vCPUs (AMD EPYC).", "a core hole of a slab in VASP, in PBEsol and then RPBE and then r²SCAN, 6 runs (75 atoms): 4,232 to 9,127 s each on 16 vCPUs (AMD EPYC)."]}